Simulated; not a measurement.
{"formula": "Ti2CuAu", "space_group": "Pmma", "property": "relaxed structure and formation energy", "method": {"name": "r²SCAN", "program": "our DFT code", "known_error": "On alloys and other crystals with few anions or none in our tests, it missed measured formation enthalpies by 0.05 eV per atom and volumes by 1.5% on average. Its competing phases and elements may have used any of our builds. Put on one zero, their energies agreed within 0.13 meV per atom in nine of ten, but about one magnetic run in fifty ended in another state."}, "notes": ["A learned potential took the relaxation's first steps, and DFT finished it. No distortion of lower symmetry was looked for, except any that an order of spins or orbitals brings, so the crystal may be unstable against one.", "The values with spin–orbit coupling rest on a further run, with no atom moved. All the others leave it out. In our tests on six compounds, our DFT code and VASP differed by 0.01 eV per atom on average in the coupling's effect on the formation energy.", "The hull is built from a list of measured and predicted phases of these elements, in the same method. Most of those were relaxed by a learned potential and then loosely by DFT, which in a few left the potential's cell as it was.", "In our tests the cohesive energies of 22 transition metals missed by 0.4 eV per atom on average, and a compound carries its elements' errors in proportion.", "The states at the Fermi level are averaged over about 0.1 eV.", "A label such as Ti1 counts that element's sites, in the structure's order.", "The formation energy is relative to ω-Ti (lower in r²SCAN than its usual form), fcc Cu and fcc Au."], "values": {"formation_energy_eV_per_atom": -0.292, "energy_above_hull_meV_per_atom": 32, "cohesive_energy_eV_per_atom": 4.46, "band_gap_eV": 0.0, "states_at_fermi_level_per_eV_per_atom": 0.52, "unenhanced_sommerfeld_coefficient_mJ_per_K2_per_mol_of_atoms": 1.22, "density_g_per_cm3": 9.49, "volume_Å3_per_atom": 15.59, "magnetic_order": "none", "formation_energy_with_spin_orbit_eV_per_atom": -0.314, "band_gap_with_spin_orbit_eV": 0.0, "states_at_fermi_level_with_spin_orbit_per_eV_per_atom": 0.5, "dimensions_of_bonding": 3, "is_polar": false, "nearest_neighbours_Å": {"Ti–Au": 2.67, "Ti–Cu": 2.67}, "neighbours": {"Ti1": "2 Au at 2.67 Å, 4 Cu (2 at 2.71, 1 at 2.94 and 1 at 3.07 Å) and 8 Ti (4 at 2.81 and 4 at 3.22 Å)", "Ti2": "2 Cu at 2.67 Å, 4 Au (2 at 2.67, 1 at 2.93 and 1 at 3.08 Å) and 8 Ti (2 at 2.81, 2 at 2.86 and 4 at 3.22 Å)", "Cu": "6 Ti at 2.67 to 3.07 Å, 2 Au at 2.73 Å and 2 Cu at 2.73 Å", "Au": "6 Ti (4 at 2.67, 1 at 2.93 and 1 at 3.08 Å), 2 Cu at 2.73 Å and 2 Au at 2.77 Å"}, "lowest_mixture_of_other_formulas": [{"formula": "TiAu", "space_group": "Pmma", "share_of_atoms": 0.375, "formation_energy_eV_per_atom": -0.478, "structure_is_from": "the Materials Project"}, {"formula": "TiCu2", "space_group": "Cmcm", "share_of_atoms": 0.375, "formation_energy_eV_per_atom": -0.129, "structure_is_from": "the Materials Project"}, {"formula": "Ti3Au", "space_group": "Pm-3n", "share_of_atoms": 0.25, "formation_energy_eV_per_atom": -0.387, "structure_is_from": "the Materials Project"}], "energy_above_that_mixture_meV_per_atom": 32}, "structure": {"cell": {"a": 4.584, "b": 4.525, "c": 6.012}, "sites": [["Ti", "2e", 0.25, 0, 0.1348], ["Ti", "2f", 0.25, 0.5, 0.8582], ["Cu", "2e", 0.25, 0, 0.6234], ["Au", "2f", 0.25, 0.5, 0.3705]], "relaxed_in": "r²SCAN", "before_relaxation": {"source": "a calculated one from the Open Quantum Materials Database", "space_group": "Pmma", "cell": {"a": 4.6, "b": 4.539, "c": 6.04}, "sites": [["Ti", "2e", 0.25, 0, 0.1314], ["Ti", "2f", 0.25, 0.5, 0.8615], ["Cu", "2e", 0.25, 0, 0.6262], ["Au", "2f", 0.25, 0.5, 0.3689]]}}, "notes_on_the_results": {"notes": ["Another structure of this formula, one from OQMD in space group P4mm, lies 26 meV per atom below the crystal. That structure has a formation energy of −0.318 eV per atom and 15.5 Å³ per atom, and is listed with 4 atoms in its primitive cell. On its own mesh of k-points, that structure's gap is zero in r²SCAN.", "No lower state came from starting with parallel or opposed spins."]}, "run_times": {"relaxation_and_ground_state": ["The learned potential PET-MAD, first guess at the structure, which DFT may not use (8 atoms): 7 s on 4 vCPUs (AMD EPYC).", "Our DFT code, r²SCAN single point, 9 runs (8 atoms): from 8 s (392 k-points, light settings) to 29 s (360 k-points, spin-polarised, light settings) on 4 vCPUs (Intel Xeon), summing to 2.7 min.", "Our DFT code, r²SCAN single point, 4 runs (16 atoms, spin-polarised, light settings): from 14 s (180 k-points) to 30 s (216 k-points) on 16 vCPUs (Intel Xeon), summing to 89 s.", "Our DFT code, r²SCAN relaxation (8 atoms, 294 k-points, 5 steps): 12 s on 16 vCPUs (Intel Xeon).", "Our DFT code, r²SCAN single point with band energies (8 atoms, 360 k-points, bands at 280 k-points): 14 s on 16 vCPUs (Intel Xeon).", "Our DFT code, r²SCAN single point with density of states (8 atoms, 245 k-points, 1,960-point k-mesh for the density of states): 17 s on 16 vCPUs (Intel Xeon).", "Our DFT code, r²SCAN+SOC single point with density of states (8 atoms, 245 k-points, 1,960-point k-mesh for the density of states): 54 s on 16 vCPUs (Intel Xeon).", "Together these used 61 vCPU-minutes."]}}